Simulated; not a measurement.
{"formula": "RhGeF6", "space_group": "P-1", "property": "a calculation that gave no result", "of": {"calculation": "magnetocrystalline anisotropy", "settings": {"functional": "r2SCAN", "self-consistent": false}}, "method": {"name": "magnetocrystalline anisotropy, for the crystal as relaxed in r²SCAN", "program": "dft"}, "notes": ["The remaining notes are on the crystal's structure and ground state.", "r²SCAN can choose the wrong magnetic order, or give one to a crystal that really has none."], "caution": "The crystal's structure or ground state is in some doubt; see the notes after the results.", "structure": {"cell": {"a": 4.865, "b": 5.064, "c": 5.261, "alpha": 63.94, "beta": 89.71, "gamma": 61.03}, "sites": [["Rh", "1a", 0, 0, 0], ["Ge", "1f", 0.5, 0, 0.5], ["F", "2i", 0.123, 0.1513, 0.2606], ["F", "2i", 0.2643, 0.1514, 0.7321], ["F", "2i", 0.4446, 0.4132, 0.2878]], "relaxed_in": "r²SCAN", "starting_structure": "a calculated one from the Alexandria database"}, "ground_state": {"method": "r²SCAN", "program": "dft", "energy_above_hull_meV_per_atom": 26, "magnetic_order": "ferromagnetic", "kind_of_order_is_decided_in_this_method": false}, "notes_on_the_results": {"notes": ["The anisotropy is not settled, since second variation couldn't be solved, and self-consistent runs alone aren't made for an order of so low a symmetry. The finest k-mesh has 125 points, with a smearing of 0.05 eV.", "The remaining notes are on the crystal's structure and ground state.", "The magnetic order is undecided, since the lowest states are too close to rank with confidence.", "The gap depends on the order: in r²SCAN and on the same k-points, another state, with opposed spins and no net moment, has a gap that is 0.18 eV wider.", "Without a U, the gap in r²SCAN of a compound with moments on an open d shell can be several times too narrow.", "The ground state leaves out spin–orbit coupling, which is strong on Rh, and can change or remove the moments, and with them the order and any gap."]}, "run_times": {"this_calculation": ["r²SCAN single point with force-theorem magnetic anisotropy, stopped by an error (8 atoms, 5×5×5 k-mesh, spin-polarised): 19 s on 16 vCPUs (AMD EPYC).", "r²SCAN single point (8 atoms, 5×5×5 k-mesh, spin-polarised): 35 s on 4 vCPUs (AMD EPYC).", "pymatgen, Ewald sums of magnetic dipoles: 1 s on 4 vCPUs (AMD EPYC).", "Together these used 7.5 vCPU-minutes."]}}